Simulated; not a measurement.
{"material": "an amorphous solid of 55.0% N, 45.0% Si by atoms, at 2.8 g/cm³", "nominal_atomic_percent": {"N": 55.0, "Si": 45.0}, "how_its_cells_were_made": "Learned potentials (NEPs) cooled 6 melts of about 100 atoms (starting temperature 4800 to 5100 K) at 8.4 to 34 K/ps, at the stated density. Of several coolings of each, the amorphous one of lowest energy was annealed by the learned potential PET-MAD. The amorphous ones were 4 from NEP89 and 1 from the NEP fitted to PBEsol. VASP, in r²SCAN+rVV10 without spin, then relaxed each glass's atoms at 0 K. Springs hindered gas molecules from forming while it was hot. The density is an input. So fast a quench leaves far more dangling bonds than a real film has, and the composition may really crystallise or unmix.", "remarks": ["Some of these results are doubtful; see the notes after them."], "cells": 5, "density": {"method": "It's an input.", "g_per_cm3": 2.8}, "pressure": {"method": "The static pressure at that density, in r²SCAN+rVV10 by our DFT code.", "known_error": "It was within 1.5 GPa of VASP's in 19 films. It depends on the quench, and isn't a prediction of a deposited film's stress.", "gpa": -9.3}, "thermal_conductivity": {"method": "Calculated by the harmonic theory of Allen and Feldman, in r²SCAN+rVV10 without spin, by our plane-wave PAW DFT code. That relaxed each cell's atoms again at its volume, to 0.003 eV/Å, and found its force constants by perturbation theory, at 500 eV and the k-point (¼, ¼, ¼). They were interpolated to 4×4×4 wavevectors, with the long-ranged forces of the Born charges. A mode's diffusivity sums its couplings to the others by the heat flux, and we gave that sum's delta function a Gaussian's standard deviation of 1.7 to 1.8 meV, which is four spacings of the lower half of the modes. The modes have Bose–Einstein statistics, and the structure is frozen at every temperature. Anharmonicity, the long free paths of sound waves, any electrons' heat and a film's interfaces are left out.", "known_error": "It failed its check, and can read far too low. For 17 films of silicon nitride, silicon and carbon at room temperature, it gave a median 0.7 of the measured value, and 0.4 to 1.0 for eight in ten. It told them apart no better than one constant does. Hydrogenated silicon came out at a third of the measured value, and a bulk diamond-like carbon at under a tenth. Three carbon films read 0.8 to 1.5 at room temperature, and 0.4 to 0.9 at 100 K.", "numerical_tests": "In tests on ten networks' cells, more k-points moved the value at 300 K by 1% or less, and the Born charges' forces by up to 3%. Twice the atoms raised silicon's by 11%. VASP's force constants, with our own sum, agreed within about 1% in one cell.", "cautions": ["Some of these results are doubtful; see the notes after them."], "at_300_k_w_per_m_k": 1.4, "its_standard_error_over_the_cells": 0.03, "by_cell_at_300_k_w_per_m_k": {"1": 1.35, "2": 1.48, "3": 1.42, "4": 1.32, "5": 1.42}, "thermal_diffusivity_at_300_k_mm2_per_s": 0.705, "by_temperature_w_per_m_k": {"100 K": 0.515, "150 K": 0.836, "200 K": 1.08, "250 K": 1.26, "300 K": 1.4, "400 K": 1.58, "500 K": 1.68, "600 K": 1.75}, "notes_on_the_results": {"cautions": ["In cells 2, 3 and 5, halving or doubling the Gaussian changes the value at 300 K by 11 to 13%.", "In every cell, halving or doubling the Gaussian changes the value at 100 K by 14 to 29%."]}}, "minimum_thermal_conductivity": {"method": "Cahill and Pohl's formula, for comparison, with the speeds of sound from Voigt's averages of VASP's r²SCAN+rVV10 elastic constants. For those a learned potential proposed how the ions follow a strain.", "known_error": "For 17 films, the value at 300 K was a median 0.75 of the measured one, and 0.55 to 1.5 for eight in ten. It told them apart no better than one constant does.", "longitudinal_and_transverse_speeds_km_per_s": [9.81, 5.95], "at_300_k_w_per_m_k": 1.5, "at_high_temperature_w_per_m_k": 2.3}, "thermodynamics": {"method": "Our harmonic sums over the same r²SCAN+rVV10 modes of our DFT code, at constant volume.", "known_error": "They weren't checked against measurements. They leave out anharmonicity, expansion, the glass transition and the configurational entropy.", "heat_capacity_j_per_g_k": {"100 K": 0.159, "150 K": 0.318, "200 K": 0.469, "250 K": 0.6, "300 K": 0.709, "400 K": 0.867, "500 K": 0.969, "600 K": 1.03}, "vibrational_entropy_at_300_k_j_per_k_and_mole_of_atoms": 10.4, "zero_point_energy_mev_per_atom": 105.0}, "vibrations": {"method": "Our sums over the same harmonic r²SCAN+rVV10 modes and Allen–Feldman diffusivities of our DFT code, with the cells pooled. A participation ratio is 1 where all atoms share a mode's energy equally.", "known_error": "They weren't checked against measurements. In four cells of various glasses, VASP's wavenumbers agreed within about 5 cm⁻¹ (root mean square). So small a cell describes the lowest band poorly, and overstates a localised mode's participation ratio.", "columns": ["per cent of the modes", "their mean diffusivity in mm²/s", "per cent of the conductivity at 300 K", "their mean participation ratio at Γ", "per cent of the infrared intensity at Γ, by the Born charges of every cell"], "by_wavenumber_per_cm": {"0 to 100": [0.7, 4.148, 7.1, 0.08, 0.0], "100 to 200": [6.2, 1.409, 20.3, 0.47, 0.4], "200 to 300": [12.2, 0.842, 22.4, 0.51, 0.8], "300 to 400": [14.9, 0.732, 21.2, 0.5, 2.4], "400 to 500": [12.9, 0.605, 13.3, 0.49, 6.6], "500 to 600": [9.9, 0.511, 7.2, 0.47, 7.2], "600 to 700": [9.9, 0.306, 3.6, 0.36, 12.5], "700 to 800": [9.8, 0.198, 1.8, 0.26, 27.7], "800 to 900": [10.4, 0.224, 1.7, 0.25, 23.8], "900 to 1000": [8.0, 0.261, 1.2, 0.23, 13.6], "1000 to 1100": [4.2, 0.242, 0.4, 0.14, 3.7], "1100 to 1200": [0.9, 0.054, 0.0, 0.03, 0.8], "1200 to 1300": [0.1, 0.071, 0.0, 0.02, 0.3]}}, "dielectric_response": {"method": "Perturbation theory in r²SCAN+rVV10 by our DFT code, on a shifted 2×2×2 mesh, with the ions' part from the harmonic modes at Γ. One soft mode can dominate that part in a cell, so these are medians over every cell.", "known_error": "These weren't checked against measurements, and defect levels in a quenched cell's gap can inflate them. In 16 cells the electronic constant was a median 7% above that of a method in VASP, and the static one 11%.", "electronic_dielectric_constant": 4.55, "static_dielectric_constant": 8.99, "mean_born_charges_e": {"N": -2.55, "Si": 3.12}}, "notes_on_the_results": {"remarks": ["1 of the 6 melts ended with crystallites or stacked layers, and is left out."]}, "run_times": ["melt and quenches on learned NEPs in LAMMPS, and an anneal on PET-MAD-S 1.6, 6 runs (98 to 102 atoms): 4,493 to 4,936 s each on 4 vCPUs (AMD EPYC).", "r²SCAN+rVV10 relaxation, perturbation theory with a field and Allen–Feldman sums in our DFT code, 5 runs (98 to 102 atoms): 487 to 648 s each on 16 vCPUs (AMD EPYC)."]}